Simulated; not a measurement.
{"formula": "Zr2TiPd3", "space_group": "Imma", "property": "plasma frequency and Fermi velocity", "method": {"name": "r²SCAN", "program": "The DFT code and BoltzTraP2 26.3.1", "known_error": "In our tests on 28 metals, its plasma frequencies missed the measured ones by 13% in the median and were mostly too high, most of all in the magnets Fe and FeSn, at 1.7 and 2.6 times the measured."}, "notes": ["BoltzTraP2 interpolated the bands from 3306 irreducible k-points. The sums over the Fermi surface are at 300 K, without spin–orbit coupling. The plasma frequency is Drude's, unscreened. All electrons are taken to have one mean free path λ, which isn't calculated. Correlations that make electrons heavier are left out.", "These are the figures of the magnetic order that is given, and can change much with that order."], "caution": "The crystal's structure or ground state is in some doubt; see the notes after the results.", "values": {"plasma_frequency_eV": 3.48, "rms_fermi_velocity_1e5_m_per_s": 3.23, "resistivity_times_mean_free_path_1e-16_ohm_m2": 14.9, "lowest_plasma_frequency_eV": 2.6, "highest_plasma_frequency_eV": 3.94, "resistivity_times_mean_free_path_along_best_axis_1e-16_ohm_m2": 11.6, "resistivity_times_mean_free_path_along_worst_axis_1e-16_ohm_m2": 24.4}, "structure": {"cell": {"a": 4.49, "b": 7.09, "c": 13.156}, "sites": [["Zr", "4e", 0, 0.25, 0.1786], ["Zr", "4e", 0, 0.25, 0.4801], ["Ti", "4e", 0, 0.25, 0.8408], ["Pd", "4a", 0, 0, 0], ["Pd", "8h", 0, 0.0473, 0.6698]], "relaxed_in": "r²SCAN", "starting_structure": "a calculated one from the Alexandria database"}, "ground_state": {"method": "r²SCAN", "program": "dft", "energy_above_hull_meV_per_atom": 81, "magnetic_order": "antiferromagnetic", "kind_of_order_is_decided_in_this_method": false}, "notes_on_the_results": {"notes": ["The plasma frequency is 3.94 eV along a, 3.74 along c and 2.60 along b, with a root mean square of 3.48. On their own k-mesh, these sums have 0.77 states per eV and atom at the Fermi level.", "The resistivity times λ is 11.6 × 10⁻¹⁶ Ω m² along a, 13.6 along c and 24.4 along b, with a harmonic mean of 14.9.", "The remaining notes are on the crystal's structure and ground state.", "The magnetic order is undecided, since the lowest states are too close to rank with confidence. DFT often gives a metal weak moments that the real one lacks, so this one's may not be real."]}, "run_times": {"this_property": ["r²SCAN single point with band energies, 19 runs (12 atoms, 480 k-points, spin-polarised): from 45 s (bands at 227 k-points) to 1.8 min (bands at 320 k-points) on 16 vCPUs (AMD EPYC), summing to 27 min.", "BoltzTraP2, band interpolation and Boltzmann transport, 4 runs (12 atoms, 20 bands): from 7 s (77 irreducible k-points) to 14 s (1,178 irreducible k-points) on 4 vCPUs (AMD EPYC), summing to 36 s.", "BoltzTraP2, band interpolation and Boltzmann transport (12 atoms, 20 bands, 3,306 irreducible k-points): 66 s on 32 vCPUs (AMD EPYC).", "Together these used 7.8 vCPU-hours."]}}